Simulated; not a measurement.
{"formula": "Ba2SiO4", "space_group": "Pnma", "property": "point defect", "of": {"defect": "interstitial H"}, "method": {"name": "HSE06 supercell at one k-point, with the atoms relaxed from where r²SCAN left them after a search in PBEsol, and corrected for its size, with r²SCAN's changes of energy in a larger supercell of 112 atoms", "program": "VASP 6.6.1, with our DFT code for the band gap and the permittivities, and pydefect 0.10.1 for the correction", "known_error": "Hydrogen's levels were 0.09 eV from measured ones on average in eight semiconductors, though in wide gaps it came out deep where a shallow state is also seen; those tests had no larger supercell and no relaxation in the hybrid."}, "notes": ["Charges from +1 to −1 were calculated, in a supercell of 56 atoms whose images lie 9.5 Å apart. There, at one mean-value k-point, away from Γ, VASP relaxed 28 defect structures with PBEsol, and then, with r²SCAN, the best at each charge that the defect held. A relaxation stops, often at its first step in the second functional, once it is predicted to gain under 4 meV more in the first or 8 meV in the second, and that gain is counted. One that runs out of steps may have up to 50 meV left. The size correction (after Kumagai and Oba) uses a static permittivity of 12.5 to 18.2 by axis.", "Only its likeliest places were calculated, so a lower one may have been missed. Only the nearest neighbours are listed, so longer bonds may be left out.", "The remaining notes are on the crystal's structure and ground state.", "The gap in r²SCAN is typically 20 to 30% too narrow, by our tests."], "caution": "Some of these results are doubtful; see the notes after them.", "structure": {"cell": {"a": 7.521, "b": 5.802, "c": 10.257}, "sites": [["Ba", "4c", 0.0086, 0.25, 0.1943], ["Ba", "4c", 0.3389, 0.25, 0.9155], ["Si", "4c", 0.272, 0.25, 0.5794], ["O", "4c", 0.1941, 0.25, 0.4291], ["O", "4c", 0.4885, 0.25, 0.584], ["O", "8d", 0.1929, 0.0189, 0.6498]], "relaxed_in": "r²SCAN", "starting_structure": "a calculated one from the Materials Project"}, "values": {"host_band_gap_eV": 6.43, "stable_charges": [1, -1], "transition_levels": [{"charges": "+1/-1", "above_valence_band_eV": 4.33, "below_conduction_band_eV": 2.1}]}, "ground_state": {"method": "r²SCAN", "program": "our DFT code", "energy_above_hull_meV_per_atom": 0, "magnetic_order": "none"}, "notes_on_the_results": {"notes": ["VASP then relaxed the perfect cell and three of the defect's structures in HSE06, on the same lattice. The perfect cell's atoms moved by up to 0.02 Å, which gained 0.01 eV, and the defect's structures were given the same moves beforehand. The valence-band top is the perfect cell's highest level, moved by r²SCAN's step from its k-point to the true top. The gap of 6.43 eV is HSE06's by our DFT code on r²SCAN's structure, plus the 0.01 eV by which relaxing widened it at the cell's k-point.", "With r²SCAN, VASP also relaxed the states that are stable or nearly so in a larger supercell, of 112 atoms whose images lie 12.7 Å apart, and corrected them likewise. That changed their energies by −0.05 eV at +1, −0.01 eV at 0 and −0.04 eV at −1. HSE06 wasn't run in that cell, and its energies at those charges are given the same changes.", "As the Fermi level rises through the gap, the defect's charge goes from +1 to −1. (+1/−1) lies 4.33 eV above the valence-band top and 2.10 eV below the conduction-band bottom. It takes more than one electron at once (negative U), and there the charge 0 lies 1.26 eV higher.", "Counting from the valence-band top, the study from r²SCAN's energies, in HSE06's gap of 6.42 eV on r²SCAN's structure, has (+1/−1) at 4.24 eV.", "At a charge of +1, it has 1 O at 1.08 Å. At a charge of −1, it has 1 Si at 1.78 Å and 3 Ba at 2.40 to 2.59 Å.", "The defect's own relaxation in HSE06 gained 0.02 eV at +1, 0.02 eV at 0 and 0.01 eV at −1.", "From H₂ gas at 1000 K and 1 bar, whatever else that would form, H⁺ costs −2.13 eV with the Fermi level at the valence-band top.", "HSE06 often makes so wide a gap too narrow, by a few tenths of an eV or, in the widest, by over 2 eV, so levels may lie further from one edge or both than is given, and one just inside the true gap may be missed."]}, "run_times": {"this_property": ["Our DFT code, r²SCAN single point (28 atoms, 24 k-points): 45 s on 4 vCPUs (AMD EPYC 7571).", "Our DFT code, HSE06 single point with band energies (28 atoms, 18 k-points, bands at 7 k-points): 2.0 min on 16 vCPUs (AMD EPYC 9R45).", "Our DFT code, r²SCAN single point with band energies (28 atoms, 54 k-points, bands at 4 k-points): 20 s on 4 vCPUs (Intel Xeon 6975P-C).", "Our DFT code, r²SCAN DFPT Γ-point phonons, permittivity and Born charges with their ground state (28 atoms, 24 k-points, further k-points of its own for the field's response): 4.1 min on 4 vCPUs (Intel Xeon 6975P-C).", "pydefect, finite-size charge corrections, 30 runs: 2 to 3 s each on 4 vCPUs, summing to 68 s.", "Its runs, timed or not, include those on the perfect crystal, and the semilocal search for the defect's structures."]}}